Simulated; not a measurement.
{"material": "amorphous Ga₀.₉La₀.₁O₁.₂₉N₀.₁₄ on 4H-SiC", "family": "amorphous insulators on GaN and silicon carbide", "design": {"channel": "4H-SiC", "host": "Ga", "guest": "La", "share": 0.1, "nitrogen": 0.1}, "what": "one periodic stack of amorphous Ga₀.₉La₀.₁O₁.₂₉N₀.₁₄ and 4H-SiC(0001), with two interfaces", "formula": "Ga43La5C120H24N8O72Si120", "method": "Quenched from the melt with the learned potential PET-MAD, and partly relaxed in r²SCAN with the channel's inner planes held. The barriers use this stack's line-up, HSE06 edges for the channel, and dielectric-dependent PBE0 edges for the vibrating glass. The channel is two mirrored halves, whose backs are capped with hydrogen and face each other across a gap.", "check_against_measurements": {"summary": "Barriers for holes were compared with 18 photoemission values from three groups, mostly of simple oxides on GaN. A change of insulator within one group's values was 0.63 eV off, against 1.03 eV for predicting no change, but among the metal oxides alone it was hardly better than predicting no change. Barriers for electrons failed the same check (1.6 eV off, no better than no change), and oxynitrides, the interface's own dipole and the other properties are unchecked.", "properties": {"barrier for holes": {"bar": "missed, with an error in a change of 0.63 eV, where 0.5 was allowed and predicting no change gives 1.03", "least_change_taken_as_resolved": "0.65 eV"}}, "failed": {"barrier for electrons": "an error in a change of 1.63 eV, against a bar of 0.50 and 1.60 for predicting no change"}}, "known_limit": "Against 12 measured cases on GaN and SiC, ten of this method's conduction edges were within about 0.8 eV, as often high as low. MgO's was about 3 eV too low, and that of an oxide of Al and Ti 1.5 eV too high. So a change in the barrier for electrons between insulators was no better than predicting none.", "caveats": ["By our own rule, a cell is partly crystallised if its cations' strongest Bragg peak is over half a perfect crystal's. Glassy ones have 0.15 to 0.4 of it, and some lie between.", "The hybrid's gaps of these glasses can miss those of real films by about 2 eV either way. Silica's is 9.9 eV against a measured 8.9 (Afanas'ev and Stesmans, 2000), and MgO's barriers on GaN are 2.3 eV for holes and 0.1 for electrons, against a measured 1.2 and 2.8 (Supardan and colleagues, 2019)."], "quench_ps": 13.8, "partly_crystallised": false, "strongest_bragg_peak_of_the_cations": 0.204, "barriers_ev": {"electrons": -0.557, "holes": 1.913}, "r2scan_gap_at_one_k_point_ev": 2.054, "largest_force_left_ev_angstrom": 0.069, "structure_from_learned_potential": {"lattice_angstrom": [[9.228, 5.328, 0.0], [-9.228, 5.328, 0.0], [0.0, 0.0, 46.525]], "sites_fractional": [["Si", 0.0002, 0.5026, 0.5878], ["Si", 0.1665, 0.8347, 0.5895], ["Si", 0.0005, 0.0046, 0.5878], ["Si", 0.1645, 0.3381, 0.5879], ["Si", 0.34, 0.6742, 0.5875], ["Si", 0.3307, 0.1697, 0.5902], ["Si", 0.4991, 0.5009, 0.5879], ["Si", 0.671, 0.8394, 0.5902], ["Si", 0.5033, 0.0064, 0.5893], ["Si", 0.6619, 0.3351, 0.5901], ["Si", 0.8337, 0.6716, 0.5888], ["Si", 0.8352, 0.1738, 0.5895], ["C", 0.1685, 0.6694, 0.5754], ["C", 0.3332, 0.0036, 0.5765], ["C", 0.1679, 0.1719, 0.5754], ["C", 0.334, 0.5033, 0.5749], ["C", 0.5052, 0.8406, 0.5754], ["C", 0.4978, 0.3338, 0.5757], ["C", 0.6666, 0.6695, 0.576], ["C", 0.8342, 0.0062, 0.5757], ["C", 0.6686, 0.1729, 0.5759], ["C", 0.8311, 0.5023, 0.5763], ["C", 0.0001, 0.8358, 0.575], ["C", 0.9993, 0.3366, 0.5748], ["Si", 0.1669, 0.6673, 0.5348], ["Si", 0.3331, 0.0007, 0.5355], ["Si", 0.1672, 0.1675, 0.5349], ["Si", 0.3334, 0.5004, 0.5345], ["Si", 0.5013, 0.835, 0.535], ["Si", 0.4994, 0.3327, 0.535], ["Si", 0.6668, 0.6674, 0.5351], ["Si", 0.833, 0.0011, 0.5351], ["Si", 0.6671, 0.1678, 0.5352], ["Si", 0.8325, 0.5001, 0.5351], ["Si", 1.0, 0.8335, 0.5348], ["Si", 0.9995, 0.3335, 0.5345], ["C", 0.1667, 0.5, 0.5215], ["C", 0.3333, 0.8333, 0.5215], ["C", 0.1667, 1.0, 0.5215], ["C", 0.3333, 0.3333, 0.5215], ["C", 0.5, 0.6667, 0.5215], ["C", 0.5, 0.1667, 0.5215], ["C", 0.6667, 0.5, 0.5215], ["C", 0.8333, 0.8333, 0.5215], ["C", 0.6667, 1.0, 0.5215], ["C", 0.8333, 0.3333, 0.5215], ["C", 0.0, 0.6667, 0.5215], ["C", 0.0, 0.1667, 0.5215], ["Si", 0.1667, 0.5, 0.4808], ["Si", 0.3333, 0.8333, 0.4808], ["Si", 0.1667, 1.0, 0.4808], ["Si", 0.3333, 0.3333, 0.4808], ["Si", 0.5, 0.6667, 0.4808], ["Si", 0.5, 0.1667, 0.4808], ["Si", 0.6667, 0.5, 0.4808], ["Si", 0.8333, 0.8333, 0.4808], ["Si", 0.6667, 1.0, 0.4808], ["Si", 0.8333, 0.3333, 0.4808], ["Si", 0.0, 0.6667, 0.4808], ["Si", 0.0, 0.1667, 0.4808], ["C", 0.1667, 0.6667, 0.4672], ["C", 0.3333, 0.0, 0.4672], ["C", 0.1667, 0.1667, 0.4672], ["C", 0.3333, 0.5, 0.4672], ["C", 0.5, 0.8333, 0.4672], ["C", 0.5, 0.3333, 0.4672], ["C", 0.6667, 0.6667, 0.4672], ["C", 0.8333, 0.0, 0.4672], ["C", 0.6667, 0.1667, 0.4672], ["C", 0.8333, 0.5, 0.4672], ["C", 0.0, 0.8333, 0.4672], ["C", 0.0, 0.3333, 0.4672], ["Si", 0.1667, 0.6667, 0.4267], ["Si", 0.3333, 0.0, 0.4267], ["Si", 0.1667, 0.1667, 0.4267], ["Si", 0.3333, 0.5, 0.4267], ["Si", 0.5, 0.8333, 0.4267], ["Si", 0.5, 0.3333, 0.4267], ["Si", 0.6667, 0.6667, 0.4267], ["Si", 0.8333, 0.0, 0.4267], ["Si", 0.6667, 0.1667, 0.4267], ["Si", 0.8333, 0.5, 0.4267], ["Si", 0.0, 0.8333, 0.4267], ["Si", 0.0, 0.3333, 0.4267], ["C", 1.0, 0.5, 0.4133], ["C", 0.1667, 0.8333, 0.4133], ["C", 0.0, 0.0, 0.4133], ["C", 0.1667, 0.3333, 0.4133], ["C", 0.3333, 0.6667, 0.4133], ["C", 0.3333, 0.1667, 0.4133], ["C", 0.5, 0.5, 0.4133], ["C", 0.6667, 0.8333, 0.4133], ["C", 0.5, 1.0, 0.4133], ["C", 0.6667, 0.3333, 0.4133], ["C", 0.8333, 0.6667, 0.4133], ["C", 0.8333, 0.1667, 0.4133], ["Si", 1.0, 0.5, 0.3725], ["Si", 0.1667, 0.8333, 0.3725], ["Si", 0.0, 0.0, 0.3725], ["Si", 0.1667, 0.3333, 0.3725], ["Si", 0.3333, 0.6667, 0.3725], ["Si", 0.3333, 0.1667, 0.3725], ["Si", 0.5, 0.5, 0.3725], ["Si", 0.6667, 0.8333, 0.3725], ["Si", 0.5, 1.0, 0.3725], ["Si", 0.6667, 0.3333, 0.3725], ["Si", 0.8333, 0.6667, 0.3725], ["Si", 0.8333, 0.1667, 0.3725], ["C", 0.1667, 0.6667, 0.359], ["C", 0.3333, 0.0, 0.359], ["C", 0.1667, 0.1667, 0.359], ["C", 0.3333, 0.5, 0.359], ["C", 0.5, 0.8333, 0.359], ["C", 0.5, 0.3333, 0.359], ["C", 0.6667, 0.6667, 0.359], ["C", 0.8333, 0.0, 0.359], ["C", 0.6667, 0.1667, 0.359], ["C", 0.8333, 0.5, 0.359], ["C", 0.0, 0.8333, 0.359], ["C", 0.0, 0.3333, 0.359], ["H", 0.1667, 0.6667, 0.336], ["H", 0.3333, 0.0, 0.336], ["H", 0.1667, 0.1667, 0.336], ["H", 0.3333, 0.5, 0.336], ["H", 0.5, 0.8333, 0.336], ["H", 0.5, 0.3333, 0.336], ["H", 0.6667, 0.6667, 0.336], ["H", 0.8333, 0.0, 0.336], ["H", 0.6667, 0.1667, 0.336], ["H", 0.8333, 0.5, 0.336], ["H", 0.0, 0.8333, 0.336], ["H", 0.0, 0.3333, 0.336], ["Si", 0.0041, 0.5017, 0.001], ["Si", 0.1658, 0.8334, 0.0012], ["Si", 0.0029, 0.0024, 0.0], ["Si", 0.1677, 0.3356, 0.9991], ["Si", 0.3397, 0.6705, 0.9983], ["Si", 0.3336, 0.1663, 0.9993], ["Si", 0.5008, 0.5029, 1.0], ["Si", 0.6676, 0.8354, 0.0001], ["Si", 0.5013, 0.0044, 0.0011], ["Si", 0.6727, 0.341, 0.9976], ["Si", 0.8334, 0.6692, 0.0013], ["Si", 0.8355, 0.1699, 0.9988], ["C", 0.1722, 0.6692, 0.013], ["C", 0.3332, 0.0013, 0.0139], ["C", 0.169, 0.1693, 0.0132], ["C", 0.3345, 0.5028, 0.013], ["C", 0.5022, 0.8367, 0.0134], ["C", 0.502, 0.3349, 0.0119], ["C", 0.6669, 0.6687, 0.0138], ["C", 0.8347, 0.0018, 0.0127], ["C", 0.6692, 0.1721, 0.0125], ["C", 0.8364, 0.5037, 0.0136], ["C", 0.0, 0.8347, 0.0141], ["C", 0.0015, 0.3339, 0.0138], ["Si", 0.1681, 0.6669, 0.0539], ["Si", 0.3333, 0.0004, 0.0543], ["Si", 0.1672, 0.1674, 0.0538], ["Si", 0.3332, 0.5005, 0.0537], ["Si", 0.5001, 0.8335, 0.0541], ["Si", 0.5004, 0.3333, 0.0534], ["Si", 0.6666, 0.667, 0.0543], ["Si", 0.8336, 0.0005, 0.0537], ["Si", 0.6675, 0.1683, 0.0535], ["Si", 0.8335, 0.5001, 0.0541], ["Si", 0.9999, 0.8336, 0.0545], ["Si", 0.0003, 0.333, 0.054], ["C", 0.1667, 0.5, 0.0675], ["C", 0.3333, 0.8333, 0.0675], ["C", 0.1667, 1.0, 0.0675], ["C", 0.3333, 0.3333, 0.0675], ["C", 0.5, 0.6667, 0.0675], ["C", 0.5, 0.1667, 0.0675], ["C", 0.6667, 0.5, 0.0675], ["C", 0.8333, 0.8333, 0.0675], ["C", 0.6667, 1.0, 0.0675], ["C", 0.8333, 0.3333, 0.0675], ["C", 0.0, 0.6667, 0.0675], ["C", 0.0, 0.1667, 0.0675], ["Si", 0.1667, 0.5, 0.1082], ["Si", 0.3333, 0.8333, 0.1082], ["Si", 0.1667, 1.0, 0.1082], ["Si", 0.3333, 0.3333, 0.1082], ["Si", 0.5, 0.6667, 0.1082], ["Si", 0.5, 0.1667, 0.1082], ["Si", 0.6667, 0.5, 0.1082], ["Si", 0.8333, 0.8333, 0.1082], ["Si", 0.6667, 1.0, 0.1082], ["Si", 0.8333, 0.3333, 0.1082], ["Si", 0.0, 0.6667, 0.1082], ["Si", 0.0, 0.1667, 0.1082], ["C", 0.1667, 0.6667, 0.1218], ["C", 0.3333, 0.0, 0.1218], ["C", 0.1667, 0.1667, 0.1218], ["C", 0.3333, 0.5, 0.1218], ["C", 0.5, 0.8333, 0.1218], ["C", 0.5, 0.3333, 0.1218], ["C", 0.6667, 0.6667, 0.1218], ["C", 0.8333, 0.0, 0.1218], ["C", 0.6667, 0.1667, 0.1218], ["C", 0.8333, 0.5, 0.1218], ["C", 0.0, 0.8333, 0.1218], ["C", 0.0, 0.3333, 0.1218], ["Si", 0.1667, 0.6667, 0.1624], ["Si", 0.3333, 0.0, 0.1624], ["Si", 0.1667, 0.1667, 0.1624], ["Si", 0.3333, 0.5, 0.1624], ["Si", 0.5, 0.8333, 0.1624], ["Si", 0.5, 0.3333, 0.1624], ["Si", 0.6667, 0.6667, 0.1624], ["Si", 0.8333, 0.0, 0.1624], ["Si", 0.6667, 0.1667, 0.1624], ["Si", 0.8333, 0.5, 0.1624], ["Si", 0.0, 0.8333, 0.1624], ["Si", 0.0, 0.3333, 0.1624], ["C", 1.0, 0.5, 0.1758], ["C", 0.1667, 0.8333, 0.1758], ["C", 0.0, 0.0, 0.1758], ["C", 0.1667, 0.3333, 0.1758], ["C", 0.3333, 0.6667, 0.1758], ["C", 0.3333, 0.1667, 0.1758], ["C", 0.5, 0.5, 0.1758], ["C", 0.6667, 0.8333, 0.1758], ["C", 0.5, 1.0, 0.1758], ["C", 0.6667, 0.3333, 0.1758], ["C", 0.8333, 0.6667, 0.1758], ["C", 0.8333, 0.1667, 0.1758], ["Si", 1.0, 0.5, 0.2165], ["Si", 0.1667, 0.8333, 0.2165], ["Si", 0.0, 0.0, 0.2165], ["Si", 0.1667, 0.3333, 0.2165], ["Si", 0.3333, 0.6667, 0.2165], ["Si", 0.3333, 0.1667, 0.2165], ["Si", 0.5, 0.5, 0.2165], ["Si", 0.6667, 0.8333, 0.2165], ["Si", 0.5, 1.0, 0.2165], ["Si", 0.6667, 0.3333, 0.2165], ["Si", 0.8333, 0.6667, 0.2165], ["Si", 0.8333, 0.1667, 0.2165], ["C", 0.1667, 0.6667, 0.23], ["C", 0.3333, 0.0, 0.23], ["C", 0.1667, 0.1667, 0.23], ["C", 0.3333, 0.5, 0.23], ["C", 0.5, 0.8333, 0.23], ["C", 0.5, 0.3333, 0.23], ["C", 0.6667, 0.6667, 0.23], ["C", 0.8333, 0.0, 0.23], ["C", 0.6667, 0.1667, 0.23], ["C", 0.8333, 0.5, 0.23], ["C", 0.0, 0.8333, 0.23], ["C", 0.0, 0.3333, 0.23], ["H", 0.1667, 0.6667, 0.253], ["H", 0.3333, 0.0, 0.253], ["H", 0.1667, 0.1667, 0.253], ["H", 0.3333, 0.5, 0.253], ["H", 0.5, 0.8333, 0.253], ["H", 0.5, 0.3333, 0.253], ["H", 0.6667, 0.6667, 0.253], ["H", 0.8333, 0.0, 0.253], ["H", 0.6667, 0.1667, 0.253], ["H", 0.8333, 0.5, 0.253], ["H", 0.0, 0.8333, 0.253], ["H", 0.0, 0.3333, 0.253], ["Ga", 0.6793, 0.844, 0.7788], ["O", 0.4236, 0.0885, 0.7279], ["Ga", 0.145, 0.602, 0.7394], ["O", 0.3622, 0.6769, 0.9623], ["N", 0.5568, 0.5992, 0.9101], ["O", 0.6377, 0.3251, 0.626], ["O", 0.8239, 0.8347, 0.8006], ["O", 0.1356, 0.0079, 0.8337], ["O", 0.069, 0.277, 0.6815], ["Ga", 0.4553, 0.7079, 0.7339], ["O", 0.1521, 0.0921, 0.7183], ["O", 0.5192, 0.3675, 0.7567], ["O", 0.9535, 0.3736, 0.7899], ["Ga", 0.1647, 0.1579, 0.9399], ["O", 0.2417, 0.9668, 0.6769], ["O", 0.3701, 0.8813, 0.9199], ["Ga", 0.4772, 0.4125, 0.8928], ["Ga", 0.7608, 0.8068, 0.7123], ["Ga", 0.3124, 0.9168, 0.7484], ["O", 0.3236, 0.147, 0.9637], ["O", 0.5518, 0.8254, 0.8066], ["Ga", 0.2893, 0.0059, 0.8133], ["O", 0.1449, 0.6616, 0.7772], ["O", 0.0263, 0.2197, 0.7452], ["O", 0.848, 0.8309, 0.9192], ["O", 0.3626, 0.6816, 0.6224], ["Ga", 0.7634, 0.6482, 0.8166], ["O", 0.5067, 0.52, 0.9648], ["O", 0.2405, 0.2813, 0.7945], ["Ga", 0.1784, 0.3331, 0.8915], ["O", 0.1523, 0.7017, 0.8755], ["O", 0.4946, 0.7043, 0.8588], ["O", 0.5739, 0.3212, 0.883], ["O", 0.2773, 0.5552, 0.8126], ["Ga", 0.3246, 0.5136, 0.6411], ["O", 0.004, 0.0072, 0.6225], ["O", 0.6859, 0.8422, 0.6248], ["Ga", 0.5464, 0.2225, 0.851], ["O", 0.5089, 0.8491, 0.7063], ["O", 0.0052, 0.4975, 0.9661], ["Ga", 0.0116, 0.14, 0.7089], ["O", 0.7081, 0.1927, 0.7344], ["La", 0.0321, 0.0191, 0.77], ["O", 0.7935, 0.5625, 0.7805], ["Ga", 0.6808, 0.5606, 0.7504], ["Ga", 0.3186, 0.1262, 0.7006], ["O", 0.6559, 0.8263, 0.9643], ["O", 0.5184, 0.0198, 0.624], ["O", 0.4885, 0.9986, 0.9658], ["N", 0.019, 0.1779, 0.9125], ["Ga", 0.4156, 0.5437, 0.8364], ["Ga", 0.9642, 0.5649, 0.7933], ["Ga", 0.8709, 0.47, 0.7], ["Ga", 0.3493, 0.7489, 0.7982], ["Ga", 0.0012, 0.8335, 0.9413], ["O", 0.9742, 0.6465, 0.6806], ["Ga", 0.4447, 0.3431, 0.7934], ["O", 0.5969, 0.0758, 0.6753], ["O", 0.9622, 0.4499, 0.7317], ["O", 0.9683, 0.6572, 0.9206], ["Ga", 0.9924, 0.3012, 0.9416], ["O", 0.6391, 0.9223, 0.9107], ["N", 0.3166, 0.3716, 0.8608], ["Ga", 0.8551, 0.4835, 0.9427], ["O", 0.7136, 0.4657, 0.7184], ["O", 0.6865, 0.7158, 0.6791], ["O", 0.8016, 0.0525, 0.7771], ["Ga", 0.3409, 0.4973, 0.9418], ["O", 0.84, 0.6759, 0.625], ["N", 0.2783, 0.5432, 0.7301], ["O", 0.2307, 0.98, 0.7752], ["O", 0.6053, 0.0913, 0.8515], ["Ga", 0.6587, 0.038, 0.7086], ["Ga", 0.8413, 0.0007, 0.9074], ["Ga", 0.9991, 0.6621, 0.6416], ["O", 0.8291, 0.6756, 0.9652], ["O", 0.3664, 0.4302, 0.6716], ["Ga", 0.46, 0.3402, 0.6504], ["O", 0.0378, 0.2239, 0.8305], ["Ga", 0.1429, 0.9853, 0.6435], ["O", 0.0134, 0.9981, 0.9648], ["O", 0.8462, 0.3457, 0.6701], ["O", 0.5465, 0.5273, 0.8108], ["Ga", 0.1227, 0.3724, 0.8035], ["O", 0.1814, 0.7845, 0.722], ["N", 0.1704, 0.3355, 0.962], ["O", 0.8436, 0.2005, 0.6251], ["O", 0.3205, 0.1716, 0.6266], ["O", 0.982, 0.904, 0.6704], ["N", 0.1619, 0.8291, 0.6264], ["Ga", 0.0517, 0.8298, 0.7008], ["La", 0.9967, 0.7936, 0.8681], ["Ga", 0.0898, 0.5808, 0.9061], ["O", 0.8104, 0.9279, 0.8692], ["Ga", 0.5161, 0.8685, 0.9424], ["O", 0.7458, 0.6558, 0.8568], ["Ga", 0.5837, 0.2749, 0.7299], ["O", 0.4847, 0.267, 0.6841], ["O", 0.1571, 0.8345, 0.9658], ["Ga", 0.2132, 0.208, 0.8354], ["La", 0.7765, 0.0453, 0.8303], ["O", 0.9414, 0.6458, 0.8259], ["O", 0.1644, 0.9886, 0.9202], ["O", 0.9249, 0.819, 0.7299], ["O", 0.3166, 0.3223, 0.9179], ["Ga", 0.0123, 0.3632, 0.6505], ["Ga", 0.6766, 0.6816, 0.9423], ["La", 0.4133, 0.8573, 0.8724], ["Ga", 0.2329, 0.4469, 0.6959], ["O", 0.222, 0.5119, 0.91], ["Ga", 0.8788, 0.2502, 0.7564], ["O", 0.1592, 0.3565, 0.6231], ["O", 0.689, 0.3644, 0.9626], ["La", 0.3839, 0.8518, 0.662], ["O", 0.4123, 0.8256, 0.7605], ["O", 0.8384, 0.1728, 0.964], ["O", 0.4827, 0.4869, 0.6234], ["O", 0.8156, 0.0059, 0.708], ["N", 0.6339, 0.7162, 0.7457], ["O", 0.995, 0.5025, 0.6234], ["Ga", 0.8046, 0.811, 0.6492], ["O", 0.9267, 0.3979, 0.9159], ["Ga", 0.3119, 0.9813, 0.9434], ["Ga", 0.6578, 0.7342, 0.8797], ["Ga", 0.6871, 0.1995, 0.6461], ["O", 0.191, 0.5431, 0.6657], ["O", 0.3151, 0.8586, 0.8245], ["N", 0.4263, 0.2037, 0.8205]]}, "structure_after_r2scan": {"lattice_angstrom": [[9.228, 5.328, 0.0], [-9.228, 5.328, 0.0], [0.0, 0.0, 46.525]], "sites_fractional": [["Si", 0.9989, 0.4984, 0.5879], ["Si", 0.1647, 0.8303, 0.5895], ["Si", 0.9993, 0.0015, 0.5881], ["Si", 0.163, 0.3342, 0.5879], ["Si", 0.338, 0.6697, 0.5878], ["Si", 0.3293, 0.1659, 0.5904], ["Si", 0.4976, 0.4973, 0.5883], ["Si", 0.6696, 0.8356, 0.5904], ["Si", 0.5017, 0.0024, 0.5893], ["Si", 0.6603, 0.3315, 0.5904], ["Si", 0.8322, 0.6679, 0.5888], ["Si", 0.8335, 0.1695, 0.5894], ["C", 0.1673, 0.6656, 0.5755], ["C", 0.3319, 0.0002, 0.5767], ["C", 0.1668, 0.1687, 0.5755], ["C", 0.3328, 0.5, 0.575], ["C", 0.5033, 0.8367, 0.5757], ["C", 0.4968, 0.3309, 0.576], ["C", 0.665, 0.666, 0.5762], ["C", 0.8329, 0.0026, 0.5758], ["C", 0.667, 0.1694, 0.576], ["C", 0.8301, 0.4989, 0.5765], ["C", 0.9989, 0.833, 0.5751], ["C", 0.9979, 0.333, 0.5748], ["Si", 0.1669, 0.6667, 0.5349], ["Si", 0.3328, 0.0001, 0.5355], ["Si", 0.1671, 0.1671, 0.5349], ["Si", 0.3332, 0.4999, 0.5346], ["Si", 0.5011, 0.8343, 0.5351], ["Si", 0.4992, 0.3323, 0.5351], ["Si", 0.6665, 0.6668, 0.5352], ["Si", 0.8328, 0.0005, 0.5352], ["Si", 0.6669, 0.1673, 0.5352], ["Si", 0.8322, 0.4994, 0.5352], ["Si", 0.9998, 0.8331, 0.5349], ["Si", 0.9993, 0.3329, 0.5345], ["C", 0.1667, 0.5, 0.5215], ["C", 0.3333, 0.8333, 0.5215], ["C", 0.1667, 1.0, 0.5215], ["C", 0.3333, 0.3333, 0.5215], ["C", 0.5, 0.6667, 0.5215], ["C", 0.5, 0.1667, 0.5215], ["C", 0.6667, 0.5, 0.5215], ["C", 0.8333, 0.8333, 0.5215], ["C", 0.6667, 1.0, 0.5215], ["C", 0.8333, 0.3333, 0.5215], ["C", 0.0, 0.6667, 0.5215], ["C", 0.0, 0.1667, 0.5215], ["Si", 0.1667, 0.5, 0.4808], ["Si", 0.3333, 0.8333, 0.4808], ["Si", 0.1667, 1.0, 0.4808], ["Si", 0.3333, 0.3333, 0.4808], ["Si", 0.5, 0.6667, 0.4808], ["Si", 0.5, 0.1667, 0.4808], ["Si", 0.6667, 0.5, 0.4808], ["Si", 0.8333, 0.8333, 0.4808], ["Si", 0.6667, 1.0, 0.4808], ["Si", 0.8333, 0.3333, 0.4808], ["Si", 0.0, 0.6667, 0.4808], ["Si", 0.0, 0.1667, 0.4808], ["C", 0.1667, 0.6667, 0.4672], ["C", 0.3333, 0.0, 0.4672], ["C", 0.1667, 0.1667, 0.4672], ["C", 0.3333, 0.5, 0.4672], ["C", 0.5, 0.8333, 0.4672], ["C", 0.5, 0.3333, 0.4672], ["C", 0.6667, 0.6667, 0.4672], ["C", 0.8333, 0.0, 0.4672], ["C", 0.6667, 0.1667, 0.4672], ["C", 0.8333, 0.5, 0.4672], ["C", 0.0, 0.8333, 0.4672], ["C", 0.0, 0.3333, 0.4672], ["Si", 0.1667, 0.6667, 0.4267], ["Si", 0.3333, 0.0, 0.4267], ["Si", 0.1667, 0.1667, 0.4267], ["Si", 0.3333, 0.5, 0.4267], ["Si", 0.5, 0.8333, 0.4267], ["Si", 0.5, 0.3333, 0.4267], ["Si", 0.6667, 0.6667, 0.4267], ["Si", 0.8333, 0.0, 0.4267], ["Si", 0.6667, 0.1667, 0.4267], ["Si", 0.8333, 0.5, 0.4267], ["Si", 0.0, 0.8333, 0.4267], ["Si", 0.0, 0.3333, 0.4267], ["C", 1.0, 0.5, 0.4133], ["C", 0.1667, 0.8333, 0.4133], ["C", 0.0, 0.0, 0.4133], ["C", 0.1667, 0.3333, 0.4133], ["C", 0.3333, 0.6667, 0.4133], ["C", 0.3333, 0.1667, 0.4133], ["C", 0.5, 0.5, 0.4133], ["C", 0.6667, 0.8333, 0.4133], ["C", 0.5, 1.0, 0.4133], ["C", 0.6667, 0.3333, 0.4133], ["C", 0.8333, 0.6667, 0.4133], ["C", 0.8333, 0.1667, 0.4133], ["Si", 1.0, 0.5, 0.3725], ["Si", 0.1667, 0.8333, 0.3725], ["Si", 0.0, 0.0, 0.3725], ["Si", 0.1667, 0.3333, 0.3725], ["Si", 0.3333, 0.6667, 0.3725], ["Si", 0.3333, 0.1667, 0.3725], ["Si", 0.5, 0.5, 0.3725], ["Si", 0.6667, 0.8333, 0.3725], ["Si", 0.5, 1.0, 0.3725], ["Si", 0.6667, 0.3333, 0.3725], ["Si", 0.8333, 0.6667, 0.3725], ["Si", 0.8333, 0.1667, 0.3725], ["C", 0.1667, 0.6667, 0.359], ["C", 0.3333, 0.0, 0.359], ["C", 0.1667, 0.1667, 0.359], ["C", 0.3333, 0.5, 0.359], ["C", 0.5, 0.8333, 0.359], ["C", 0.5, 0.3333, 0.359], ["C", 0.6667, 0.6667, 0.359], ["C", 0.8333, 0.0, 0.359], ["C", 0.6667, 0.1667, 0.359], ["C", 0.8333, 0.5, 0.359], ["C", 0.0, 0.8333, 0.359], ["C", 0.0, 0.3333, 0.359], ["H", 0.1667, 0.6667, 0.336], ["H", 0.3333, 0.0, 0.336], ["H", 0.1667, 0.1667, 0.336], ["H", 0.3333, 0.5, 0.336], ["H", 0.5, 0.8333, 0.336], ["H", 0.5, 0.3333, 0.336], ["H", 0.6667, 0.6667, 0.336], ["H", 0.8333, 0.0, 0.336], ["H", 0.6667, 0.1667, 0.336], ["H", 0.8333, 0.5, 0.336], ["H", 0.0, 0.8333, 0.336], ["H", 0.0, 0.3333, 0.336], ["Si", 0.0021, 0.4984, 0.0012], ["Si", 0.1643, 0.8297, 0.0013], ["Si", 0.0011, 0.9982, 0.0001], ["Si", 0.1648, 0.3306, 0.9995], ["Si", 0.3373, 0.6663, 0.9986], ["Si", 0.3323, 0.1622, 0.9995], ["Si", 0.4989, 0.4989, 0.0], ["Si", 0.666, 0.8314, 0.0001], ["Si", 0.4995, 0.0002, 0.0011], ["Si", 0.6709, 0.3372, 0.9979], ["Si", 0.832, 0.6656, 0.0014], ["Si", 0.8333, 0.1658, 0.9992], ["C", 0.1704, 0.6659, 0.0131], ["C", 0.3322, 0.9978, 0.014], ["C", 0.1674, 0.1654, 0.0133], ["C", 0.3325, 0.4986, 0.013], ["C", 0.5009, 0.8332, 0.0133], ["C", 0.5004, 0.3315, 0.0119], ["C", 0.6655, 0.6651, 0.0138], ["C", 0.8333, 0.9982, 0.0128], ["C", 0.6671, 0.1681, 0.0126], ["C", 0.8349, 0.5006, 0.0137], ["C", 0.9987, 0.8313, 0.0141], ["C", 0.9996, 0.3308, 0.0139], ["Si", 0.1679, 0.6665, 0.0539], ["Si", 0.333, 0.9998, 0.0543], ["Si", 0.1668, 0.1666, 0.0538], ["Si", 0.3327, 0.4997, 0.0537], ["Si", 0.4999, 0.833, 0.054], ["Si", 0.5, 0.3327, 0.0534], ["Si", 0.6663, 0.6664, 0.0542], ["Si", 0.8333, 0.9997, 0.0537], ["Si", 0.667, 0.1675, 0.0536], ["Si", 0.8332, 0.4997, 0.0541], ["Si", 0.9996, 0.8329, 0.0544], ["Si", 0.9999, 0.3325, 0.054], ["C", 0.1667, 0.5, 0.0675], ["C", 0.3333, 0.8333, 0.0675], ["C", 0.1667, 1.0, 0.0675], ["C", 0.3333, 0.3333, 0.0675], ["C", 0.5, 0.6667, 0.0675], ["C", 0.5, 0.1667, 0.0675], ["C", 0.6667, 0.5, 0.0675], ["C", 0.8333, 0.8333, 0.0675], ["C", 0.6667, 1.0, 0.0675], ["C", 0.8333, 0.3333, 0.0675], ["C", 0.0, 0.6667, 0.0675], ["C", 0.0, 0.1667, 0.0675], ["Si", 0.1667, 0.5, 0.1082], ["Si", 0.3333, 0.8333, 0.1082], ["Si", 0.1667, 1.0, 0.1082], ["Si", 0.3333, 0.3333, 0.1082], ["Si", 0.5, 0.6667, 0.1082], ["Si", 0.5, 0.1667, 0.1082], ["Si", 0.6667, 0.5, 0.1082], ["Si", 0.8333, 0.8333, 0.1082], ["Si", 0.6667, 1.0, 0.1082], ["Si", 0.8333, 0.3333, 0.1082], ["Si", 0.0, 0.6667, 0.1082], ["Si", 0.0, 0.1667, 0.1082], ["C", 0.1667, 0.6667, 0.1218], ["C", 0.3333, 0.0, 0.1218], ["C", 0.1667, 0.1667, 0.1218], ["C", 0.3333, 0.5, 0.1218], ["C", 0.5, 0.8333, 0.1218], ["C", 0.5, 0.3333, 0.1218], ["C", 0.6667, 0.6667, 0.1218], ["C", 0.8333, 0.0, 0.1218], ["C", 0.6667, 0.1667, 0.1218], ["C", 0.8333, 0.5, 0.1218], ["C", 0.0, 0.8333, 0.1218], ["C", 0.0, 0.3333, 0.1218], ["Si", 0.1667, 0.6667, 0.1624], ["Si", 0.3333, 0.0, 0.1624], ["Si", 0.1667, 0.1667, 0.1624], ["Si", 0.3333, 0.5, 0.1624], ["Si", 0.5, 0.8333, 0.1624], ["Si", 0.5, 0.3333, 0.1624], ["Si", 0.6667, 0.6667, 0.1624], ["Si", 0.8333, 0.0, 0.1624], ["Si", 0.6667, 0.1667, 0.1624], ["Si", 0.8333, 0.5, 0.1624], ["Si", 0.0, 0.8333, 0.1624], ["Si", 0.0, 0.3333, 0.1624], ["C", 1.0, 0.5, 0.1758], ["C", 0.1667, 0.8333, 0.1758], ["C", 0.0, 0.0, 0.1758], ["C", 0.1667, 0.3333, 0.1758], ["C", 0.3333, 0.6667, 0.1758], ["C", 0.3333, 0.1667, 0.1758], ["C", 0.5, 0.5, 0.1758], ["C", 0.6667, 0.8333, 0.1758], ["C", 0.5, 1.0, 0.1758], ["C", 0.6667, 0.3333, 0.1758], ["C", 0.8333, 0.6667, 0.1758], ["C", 0.8333, 0.1667, 0.1758], ["Si", 1.0, 0.5, 0.2165], ["Si", 0.1667, 0.8333, 0.2165], ["Si", 0.0, 0.0, 0.2165], ["Si", 0.1667, 0.3333, 0.2165], ["Si", 0.3333, 0.6667, 0.2165], ["Si", 0.3333, 0.1667, 0.2165], ["Si", 0.5, 0.5, 0.2165], ["Si", 0.6667, 0.8333, 0.2165], ["Si", 0.5, 1.0, 0.2165], ["Si", 0.6667, 0.3333, 0.2165], ["Si", 0.8333, 0.6667, 0.2165], ["Si", 0.8333, 0.1667, 0.2165], ["C", 0.1667, 0.6667, 0.23], ["C", 0.3333, 0.0, 0.23], ["C", 0.1667, 0.1667, 0.23], ["C", 0.3333, 0.5, 0.23], ["C", 0.5, 0.8333, 0.23], ["C", 0.5, 0.3333, 0.23], ["C", 0.6667, 0.6667, 0.23], ["C", 0.8333, 0.0, 0.23], ["C", 0.6667, 0.1667, 0.23], ["C", 0.8333, 0.5, 0.23], ["C", 0.0, 0.8333, 0.23], ["C", 0.0, 0.3333, 0.23], ["H", 0.1667, 0.6667, 0.253], ["H", 0.3333, 0.0, 0.253], ["H", 0.1667, 0.1667, 0.253], ["H", 0.3333, 0.5, 0.253], ["H", 0.5, 0.8333, 0.253], ["H", 0.5, 0.3333, 0.253], ["H", 0.6667, 0.6667, 0.253], ["H", 0.8333, 0.0, 0.253], ["H", 0.6667, 0.1667, 0.253], ["H", 0.8333, 0.5, 0.253], ["H", 0.0, 0.8333, 0.253], ["H", 0.0, 0.3333, 0.253], ["Ga", 0.673, 0.8233, 0.7786], ["O", 0.4157, 0.0719, 0.728], ["Ga", 0.1368, 0.5854, 0.7392], ["O", 0.3578, 0.6692, 0.9625], ["N", 0.5599, 0.587, 0.9095], ["O", 0.6345, 0.3174, 0.6265], ["O", 0.8188, 0.8137, 0.7998], ["O", 0.1322, 0.9891, 0.8351], ["O", 0.0607, 0.2616, 0.6813], ["Ga", 0.4471, 0.6912, 0.7336], ["O", 0.1451, 0.0753, 0.7178], ["O", 0.5129, 0.3476, 0.7562], ["O", 0.9456, 0.3507, 0.7896], ["Ga", 0.1618, 0.1483, 0.9404], ["O", 0.2347, 0.9535, 0.677], ["O", 0.3671, 0.8718, 0.9198], ["Ga", 0.4724, 0.3987, 0.8932], ["Ga", 0.7516, 0.7884, 0.7122], ["Ga", 0.3056, 0.9004, 0.7484], ["O", 0.3209, 0.1405, 0.9639], ["O", 0.545, 0.8041, 0.8063], ["Ga", 0.2829, 0.9865, 0.8134], ["O", 0.1369, 0.6404, 0.7773], ["O", 0.0172, 0.1988, 0.7443], ["O", 0.846, 0.8209, 0.9192], ["O", 0.3579, 0.6728, 0.6229], ["Ga", 0.7561, 0.626, 0.8157], ["O", 0.5019, 0.5136, 0.9647], ["O", 0.2323, 0.2603, 0.7942], ["Ga", 0.1759, 0.3218, 0.8918], ["O", 0.1484, 0.6877, 0.8758], ["O", 0.4875, 0.685, 0.8586], ["O", 0.5601, 0.2979, 0.8835], ["O", 0.2707, 0.5345, 0.8123], ["Ga", 0.3215, 0.5035, 0.6414], ["O", 0.0033, 0.0033, 0.6228], ["O", 0.6834, 0.8369, 0.6251], ["Ga", 0.5406, 0.2072, 0.8508], ["O", 0.5, 0.8325, 0.7059], ["O", 0.0029, 0.494, 0.9664], ["Ga", 0.0032, 0.1203, 0.7077], ["O", 0.6996, 0.1739, 0.7347], ["La", 0.0251, 0.0013, 0.7697], ["O", 0.7859, 0.5417, 0.7796], ["Ga", 0.6717, 0.541, 0.7498], ["Ga", 0.3132, 0.1119, 0.7006], ["O", 0.6527, 0.8188, 0.9642], ["O", 0.5159, 0.0135, 0.6242], ["O", 0.485, 0.991, 0.9657], ["N", 0.0149, 0.1657, 0.9124], ["Ga", 0.4098, 0.5246, 0.836], ["Ga", 0.9549, 0.5412, 0.7928], ["Ga", 0.8677, 0.4583, 0.6996], ["Ga", 0.3425, 0.7291, 0.7982], ["Ga", 0.999, 0.8249, 0.9414], ["O", 0.9704, 0.6357, 0.6804], ["Ga", 0.4366, 0.3222, 0.7928], ["O", 0.5928, 0.065, 0.6755], ["O", 0.955, 0.4329, 0.7313], ["O", 0.9665, 0.6471, 0.9207], ["Ga", 0.9864, 0.2863, 0.9414], ["O", 0.6358, 0.911, 0.9107], ["N", 0.3112, 0.3548, 0.8609], ["Ga", 0.8526, 0.4742, 0.9431], ["O", 0.7093, 0.4508, 0.718], ["O", 0.6814, 0.6982, 0.6788], ["O", 0.7951, 0.0324, 0.777], ["Ga", 0.3324, 0.486, 0.9428], ["O", 0.8369, 0.6689, 0.625], ["N", 0.27, 0.526, 0.7303], ["O", 0.2221, 0.9606, 0.7755], ["O", 0.601, 0.077, 0.8511], ["Ga", 0.6511, 0.0209, 0.7084], ["Ga", 0.8376, 0.9871, 0.9068], ["Ga", 0.9949, 0.653, 0.6414], ["O", 0.8276, 0.6707, 0.9652], ["O", 0.361, 0.4159, 0.6719], ["Ga", 0.458, 0.3306, 0.6506], ["O", 0.0311, 0.2047, 0.8305], ["Ga", 0.1376, 0.9756, 0.6435], ["O", 0.0109, 0.9918, 0.9649], ["O", 0.8416, 0.3338, 0.67], ["O", 0.5388, 0.5061, 0.8104], ["Ga", 0.116, 0.352, 0.8032], ["O", 0.1714, 0.7688, 0.7226], ["N", 0.1642, 0.3259, 0.9622], ["O", 0.8404, 0.1925, 0.6251], ["O", 0.3182, 0.1645, 0.627], ["O", 0.9753, 0.8931, 0.6704], ["N", 0.1578, 0.8212, 0.6266], ["Ga", 0.0457, 0.8178, 0.7007], ["La", 0.9884, 0.7721, 0.8674], ["Ga", 0.0857, 0.5683, 0.9066], ["O", 0.8034, 0.9109, 0.8686], ["Ga", 0.514, 0.8611, 0.9426], ["O", 0.7387, 0.6369, 0.8557], ["Ga", 0.5776, 0.2586, 0.7284], ["O", 0.4801, 0.2552, 0.685], ["O", 0.1553, 0.8287, 0.9659], ["Ga", 0.209, 0.1902, 0.8356], ["La", 0.7701, 0.0291, 0.8301], ["O", 0.9298, 0.6169, 0.8258], ["O", 0.1625, 0.9805, 0.9205], ["O", 0.9178, 0.8052, 0.7298], ["O", 0.3134, 0.3141, 0.9185], ["Ga", 0.0079, 0.3518, 0.6502], ["Ga", 0.6733, 0.6729, 0.9423], ["La", 0.4083, 0.8393, 0.8729], ["Ga", 0.2252, 0.43, 0.696], ["O", 0.22, 0.5022, 0.9101], ["Ga", 0.8708, 0.2292, 0.756], ["O", 0.1566, 0.3495, 0.6232], ["O", 0.6865, 0.3593, 0.9629], ["La", 0.3787, 0.8424, 0.6614], ["O", 0.4042, 0.8081, 0.7605], ["O", 0.8341, 0.1657, 0.9644], ["O", 0.4794, 0.4799, 0.6238], ["O", 0.8065, 0.9872, 0.7076], ["N", 0.6246, 0.6965, 0.7454], ["O", 0.9933, 0.4955, 0.6236], ["Ga", 0.7982, 0.7997, 0.6491], ["O", 0.9229, 0.3863, 0.9164], ["Ga", 0.3106, 0.9741, 0.9434], ["Ga", 0.6533, 0.7168, 0.8787], ["Ga", 0.6826, 0.1886, 0.646], ["O", 0.1869, 0.5301, 0.6664], ["O", 0.3108, 0.8403, 0.8246], ["N", 0.4171, 0.1852, 0.8207]]}, "definitions": "The barrier for holes is the channel's valence edge less the insulator's, and that for electrons is the insulator's conduction edge less the channel's. By our own rule, the glass's valence edge passes over one filled level for every 20 anions, which in oxides usually puts it 0.2 to 0.7 eV under the highest, and with nitrogen can put it further. Its conduction edge passes over up to as many empty levels that are spread over fewer than ten atoms.", "run_times": ["r²SCAN and HSE06 on the channel's crystal (8 atoms): 8 s on 16 vCPUs (Intel Xeon).", "melt, quench and vibrations of the glass with PET-MAD, 6 runs (119 atoms): 1,901 to 2,742 s each on 4 vCPUs (AMD EPYC).", "r²SCAN relaxation of the glass in the DFT code, 6 runs (119 atoms): 201 to 682 s each on 16 vCPUs (AMD EPYC, Intel Xeon).", "levels of the glass in the DFT code, once with HSE06 and twice with dielectric-dependent PBE0, 6 runs (119 atoms): 408 to 1,055 s each on 16 vCPUs (AMD EPYC, Intel Xeon).", "melt and quench of the insulator on the channel with PET-MAD, 10 runs (296 atoms): 1,082 to 1,491 s each on 16 vCPUs (AMD EPYC).", "r²SCAN relaxation of the stack in the DFT code, 10 runs (392 atoms): 239 to 1,221 s each on 16 vCPUs (AMD EPYC, Intel Xeon)."]}